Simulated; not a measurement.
{"material": "amorphous SiO₂/largely crystalline HfO₂ with an oxide layer of 75% Ce and 25% Ta", "family": "dipole layers between amorphous silica and largely crystalline hafnia", "design": {"dopant": "Ce", "codopant": "Ta", "share": 25}, "added_cations_1e14_per_cm2": {"Ce": 5.44, "Ta": 1.81}, "method": "Learned potentials made this structure. NEP89 quenched the two films, and PET-MAD relaxed them, and then, with every mass set to 25 u, melted the middle of the stack at 5000 K, held it at 3200 K for 4.5 ps, cooled it to 1400 K in 9 ps and then to 100 K, and relaxed it. r²SCAN at 500 eV (PAW, Γ point, dipole correction) then relaxed it for up to 12 steps, towards 0.12 eV/Å. Atoms tagged 0 stayed where the potentials put them, and those tagged 2 moved as one body. The undoped stacks' and crystalline oxides' values were calculated beforehand in the DFT code, with the same PAW files. A threshold shift is the vacuum step of a blank, which is the same stack with a layer of HfO₂, less this stack's.", "check_against_measurements": "This method missed its check: for six elements, differences between mean shifts were 0.32 V off, where 0.25 was allowed and predicting no change gives 0.44. That supports a large change's direction, and not its size. The other quantities are unchecked. No measured shift was compared for Ce.", "limits": "There is no silicon channel, gate metal or fixed charge, and the layer was put at the interface by hand. The potentials have no explicit long-range electrostatics. PET-MAD's energies favour large dipoles more than r²SCAN's do, so it probably exaggerates differences between layers. The slab's free faces can set its gap. The melt's height is fixed by an assumed volume for each oxide, which the added thickness mostly repeats.", "note": "This is one small glass. Its step scatters from glass to glass by 0.6 to 1.2 V, depending on the layer, so only the mean of many is a prediction. A state's shares are as the DFT code divides it among the atoms, and another division would give other shares.", "zero_of_the_shifts": "The blank only adds HfO₂ to HfO₂, which should shift nothing, yet its vacuum step lies 0.26 ± 0.05 V from that of the stack with no layer, for an unknown cause. So the zero of these shifts is unsure by about that much, and those from the blank were mostly more negative than the measured ones.", "threshold_shift_of_all_cells_V": {"mean": -0.373, "standard_error": 0.055, "cells": 120, "mean_from_the_stack_with_no_layer": -0.098}, "r2SCAN": {"vacuum_step_hafnia_less_silica_eV": -1.942, "slab_gap_eV": 1.554, "highest_filled_state_shares": {"O": 0.83, "Si": 0.01, "Hf": 0.0, "Ce": 0.16, "Ta": 0.0}, "lowest_empty_state_shares": {"O": 0.04, "Si": 0.0, "Hf": 0.0, "Ce": 0.96, "Ta": 0.0}, "threshold_shift_V": 0.12, "largest_force_left_eV_per_angstrom": 0.052, "dopants": {"Ce": {"effective_coordination_number": 4.68, "oxygen_bond_angstrom": 2.217, "share_of_its_oxygens_on_Si": 0.5, "share_of_its_oxygens_on_Hf": 0.29}, "Ta": {"effective_coordination_number": 4.21, "oxygen_bond_angstrom": 1.886, "share_of_its_oxygens_on_Si": 0.22, "share_of_its_oxygens_on_Hf": 0.44}}, "Si_O_Si_bridges": 39, "oxygens_on_one_Si": 19, "O_O_bonds": 0}, "structure_from_the_learned_potentials": {"cell_angstrom": [10.5, 10.5, 29.0], "elements": "O O Si O O O O O O Si Si Si Si O O Si O Si O O O Si Si O O Si O O Si O O O O Si O Si Si O O Si O O O O O O O O Si O O O Si O O O O Si Si Si Si O Si Si O O O O O Si O O Hf O O Hf O Hf Hf O O O Hf Hf O O Hf O Hf O Hf O O O Hf O Hf O O O O O Hf O O O O O O O O O O O O O O O O Hf O O Hf Hf O O O Hf O O Hf Hf O O O Hf O O Hf Hf O Hf Hf Hf O Ce Ce O O O O Ta Ta O Ce Ce Ce O O Ce O O O O O O O O O", "tags": "1100100101001000111011101110101010011110011010010110010101100001001110102121212121212111222222121111122122221112111121111112112222112222122121221111111111111111111111111", "positions_angstrom": [[7.528, 0.86, 15.021], [4.46, 8.482, 9.648], [0.344, 5.976, 5.93], [9.718, 9.804, 5.119], [0.266, 5.745, 13.138], [4.152, 6.838, 7.617], [7.251, 0.693, 5.003], [9.22, 6.003, 11.088], [0.529, 8.757, 7.237], [8.265, 2.13, 11.762], [0.458, 9.596, 8.609], [3.5, 6.407, 6.19], [2.863, 5.244, 10.696], [6.832, 5.11, 6.48], [0.654, 3.058, 7.662], [5.507, 4.121, 6.348], [7.059, 10.265, 9.472], [8.408, 9.97, 10.364], [7.891, 5.408, 8.917], [6.113, 8.684, 7.623], [2.974, 2.14, 8.486], [4.07, 3.259, 8.958], [7.966, 5.103, 10.512], [4.323, 5.068, 5.733], [0.421, 7.919, 11.728], [1.425, 9.13, 11.332], [3.63, 1.41, 12.173], [5.189, 3.599, 7.856], [1.33, 2.033, 8.714], [5.562, 2.706, 5.476], [6.734, 5.787, 11.302], [8.28, 10.356, 7.206], [5.041, 3.358, 13.195], [6.818, 10.139, 7.889], [4.544, 0.043, 5.086], [7.176, 5.39, 15.364], [4.887, 9.386, 16.795], [5.381, 8.432, 12.22], [9.558, 9.34, 9.404], [5.759, 1.071, 5.64], [3.595, 9.379, 7.237], [3.803, 6.457, 11.204], [4.885, 2.88, 10.328], [9.48, 6.137, 6.86], [5.152, 2.878, 18.24], [8.721, 3.647, 7.21], [3.735, 7.748, 5.228], [1.578, 9.178, 9.698], [0.486, 8.895, 5.603], [1.08, 2.368, 10.265], [8.046, 8.934, 11.541], [1.92, 6.02, 6.408], [4.563, 8.34, 8.041], [8.138, 3.529, 10.916], [1.916, 9.595, 5.158], [3.248, 4.642, 9.259], [0.292, 7.362, 5.034], [4.184, 8.052, 11.19], [4.309, 2.836, 11.856], [8.717, 0.44, 5.735], [3.476, 9.358, 5.609], [0.119, 4.393, 5.451], [10.071, 3.192, 6.445], [0.195, 6.332, 11.652], [9.642, 1.796, 5.733], [0.574, 0.648, 8.233], [8.24, 2.83, 18.348], [0.922, 10.45, 12.074], [2.301, 0.79, 15.963], [8.234, 5.179, 7.347], [8.914, 0.954, 10.85], [5.866, 0.78, 7.236], [6.572, 5.907, 22.47], [5.851, 5.886, 14.54], [4.823, 7.021, 22.179], [8.805, 2.494, 15.063], [6.571, 4.534, 23.943], [4.87, 4.248, 19.794], [1.325, 3.244, 23.571], [1.968, 5.77, 15.206], [3.074, 4.535, 23.941], [6.753, 5.62, 20.034], [8.324, 8.494, 23.566], [4.734, 9.568, 19.903], [1.326, 9.749, 21.984], [3.07, 4.028, 11.788], [8.297, 4.156, 19.95], [10.071, 0.404, 20.259], [3.072, 5.907, 22.468], [3.073, 9.784, 23.942], [10.073, 0.661, 22.466], [10.073, 4.537, 23.943], [3.073, 2.094, 23.997], [6.573, 7.344, 23.995], [1.373, 9.59, 19.92], [1.325, 4.498, 21.987], [10.273, 6.97, 18.539], [3.097, 3.195, 19.723], [3.086, 0.344, 20.297], [1.43, 5.662, 18.486], [10.124, 6.646, 16.585], [8.321, 4.499, 21.988], [8.324, 3.243, 23.57], [9.846, 5.629, 20.076], [10.073, 2.095, 23.995], [3.072, 7.343, 23.993], [4.823, 1.772, 22.18], [10.073, 7.346, 23.994], [10.058, 3.076, 20.132], [6.576, 3.05, 20.286], [1.067, 2.904, 18.145], [8.322, 9.748, 21.982], [8.177, 0.162, 18.34], [1.986, 3.039, 13.951], [8.411, 7.849, 18.39], [3.033, 8.312, 20.225], [8.323, 7.023, 22.179], [7.361, 3.768, 15.337], [7.179, 5.832, 16.935], [6.609, 1.652, 18.764], [3.122, 5.621, 20.401], [3.334, 8.825, 16.372], [9.992, 1.649, 18.504], [6.573, 0.658, 22.47], [1.152, 0.219, 18.196], [3.62, 3.542, 16.21], [10.072, 9.787, 23.936], [1.324, 8.494, 23.567], [4.823, 9.745, 21.985], [1.325, 1.775, 22.18], [8.331, 9.335, 19.879], [1.317, 4.142, 19.814], [4.824, 4.496, 21.985], [6.574, 2.094, 23.996], [6.574, 9.785, 23.941], [4.824, 8.491, 23.569], [9.279, 2.364, 13.058], [8.323, 1.774, 22.179], [3.073, 0.658, 22.471], [3.069, 6.865, 18.804], [1.323, 7.024, 22.178], [6.426, 7.049, 18.312], [10.072, 5.909, 22.471], [4.824, 3.242, 23.568], [4.607, 8.224, 18.279], [3.084, 2.117, 17.603], [8.371, 9.681, 16.012], [8.461, 6.058, 14.526], [4.714, 5.722, 18.383], [5.038, 10.289, 15.378], [10.194, 3.922, 15.518], [0.097, 5.639, 15.065], [1.634, 9.697, 16.565], [9.64, 1.298, 16.484], [3.686, 4.55, 14.448], [1.354, 2.013, 12.397], [7.25, 7.289, 12.765], [6.381, 8.644, 16.81], [0.112, 9.24, 15.643], [5.842, 0.114, 13.516], [2.927, 8.825, 11.829], [7.371, 8.92, 14.217], [10.19, 8.382, 20.085], [6.855, 1.505, 12.297], [1.446, 8.235, 18.188], [4.957, 0.151, 18.002], [6.502, 8.401, 19.989], [6.448, 0.402, 20.337], [1.31, 5.67, 10.685]]}, "structure_after_r2SCAN": {"cell_angstrom": [10.5, 10.5, 29.0], "elements": "O O Si O O O O O O Si Si Si Si O O Si O Si O O O Si Si O O Si O O Si O O O O Si O Si Si O O Si O O O O O O O O Si O O O Si O O O O Si Si Si Si O Si Si O O O O O Si O O Hf O O Hf O Hf Hf O O O Hf Hf O O Hf O Hf O Hf O O O Hf O Hf O O O O O Hf O O O O O O O O O O O O O O O O Hf O O Hf Hf O O O Hf O O Hf Hf O O O Hf O O Hf Hf O Hf Hf Hf O Ce Ce O O O O Ta Ta O Ce Ce Ce O O Ce O O O O O O O O O", "tags": "1100100101001000111011101110101010011110011010010110010101100001001110102121212121212111222222121111122122221112111121111112112222112222122121221111111111111111111111111", "positions_angstrom": [[7.399, 0.885, 14.737], [4.42, 8.47, 9.645], [0.344, 5.976, 5.93], [9.718, 9.804, 5.119], [0.179, 5.726, 13.036], [4.152, 6.838, 7.617], [7.251, 0.693, 5.003], [9.139, 6.064, 11.029], [0.529, 8.757, 7.237], [8.28, 2.162, 11.61], [0.458, 9.596, 8.609], [3.5, 6.407, 6.19], [2.792, 5.183, 10.608], [6.832, 5.11, 6.48], [0.654, 3.058, 7.662], [5.507, 4.121, 6.348], [7.047, 10.288, 9.469], [8.415, 9.981, 10.321], [7.849, 5.47, 8.879], [6.113, 8.684, 7.623], [2.974, 2.089, 8.448], [4.049, 3.225, 8.91], [7.931, 5.104, 10.442], [4.323, 5.068, 5.733], [0.384, 7.909, 11.673], [1.409, 9.118, 11.329], [3.783, 1.42, 12.26], [5.189, 3.599, 7.856], [1.333, 2.025, 8.697], [5.562, 2.706, 5.476], [6.68, 5.697, 11.264], [8.28, 10.356, 7.206], [5.041, 3.579, 13.078], [6.818, 10.139, 7.889], [4.544, 0.043, 5.086], [7.012, 5.346, 15.279], [4.676, 9.457, 16.441], [5.345, 8.346, 12.148], [9.551, 9.307, 9.382], [5.759, 1.071, 5.64], [3.595, 9.379, 7.237], [3.729, 6.387, 11.161], [4.863, 2.854, 10.277], [9.48, 6.137, 6.86], [4.9, 2.951, 17.914], [8.721, 3.647, 7.21], [3.735, 7.748, 5.228], [1.581, 9.195, 9.703], [0.486, 8.895, 5.603], [1.106, 2.37, 10.252], [8.013, 9.0, 11.525], [1.92, 6.02, 6.408], [4.563, 8.34, 8.041], [8.21, 3.537, 10.738], [1.916, 9.595, 5.158], [3.197, 4.602, 9.177], [0.292, 7.362, 5.034], [4.126, 7.976, 11.153], [4.347, 2.872, 11.817], [8.717, 0.44, 5.735], [3.476, 9.358, 5.609], [0.119, 4.393, 5.451], [10.071, 3.192, 6.445], [0.14, 6.334, 11.556], [9.642, 1.796, 5.733], [0.574, 0.648, 8.233], [8.028, 2.906, 17.971], [0.936, 10.432, 12.095], [2.09, 0.889, 15.537], [8.234, 5.179, 7.347], [8.958, 0.96, 10.768], [5.866, 0.78, 7.236], [6.315, 6.018, 22.076], [5.65, 5.917, 14.581], [4.566, 7.132, 21.785], [8.645, 2.541, 14.855], [6.313, 4.645, 23.548], [4.624, 4.349, 19.425], [1.067, 3.354, 23.176], [1.827, 5.882, 15.192], [2.816, 4.645, 23.547], [6.461, 5.742, 19.74], [8.066, 8.605, 23.172], [4.482, 9.666, 19.523], [1.068, 9.86, 21.59], [3.018, 3.958, 11.678], [8.043, 4.292, 19.536], [9.838, 0.518, 19.872], [2.814, 6.018, 22.074], [2.815, 9.895, 23.548], [9.816, 0.772, 22.072], [9.816, 4.648, 23.549], [2.816, 2.204, 23.603], [6.316, 7.454, 23.601], [1.149, 9.692, 19.528], [1.067, 4.609, 21.593], [10.019, 7.105, 18.202], [2.85, 3.311, 19.37], [2.846, 0.451, 19.899], [1.147, 5.772, 18.12], [9.869, 6.865, 16.232], [8.064, 4.61, 21.594], [8.066, 3.354, 23.176], [9.578, 5.762, 19.713], [9.816, 2.206, 23.6], [2.815, 7.454, 23.599], [4.566, 1.883, 21.786], [9.816, 7.457, 23.6], [9.794, 3.212, 19.775], [6.36, 3.162, 19.901], [0.844, 2.997, 17.816], [8.064, 9.859, 21.588], [7.927, 0.258, 17.968], [1.857, 3.297, 13.824], [8.173, 8.014, 18.012], [2.778, 8.404, 19.838], [8.065, 7.134, 21.785], [7.142, 3.728, 15.216], [7.137, 5.772, 16.864], [6.383, 1.762, 18.391], [2.865, 5.732, 20.002], [3.134, 8.917, 15.972], [9.784, 1.759, 18.175], [6.315, 0.769, 22.076], [0.978, 0.326, 17.806], [3.425, 3.646, 15.984], [9.815, 9.898, 23.542], [1.067, 8.604, 23.172], [4.565, 9.856, 21.591], [1.067, 1.886, 21.786], [8.076, 9.456, 19.508], [1.07, 4.256, 19.446], [4.567, 4.607, 21.591], [6.316, 2.204, 23.602], [6.316, 9.895, 23.547], [4.566, 8.602, 23.175], [9.268, 2.432, 12.914], [8.065, 1.885, 21.785], [2.815, 0.769, 22.077], [2.81, 6.959, 18.4], [1.065, 7.134, 21.784], [6.179, 7.145, 17.995], [9.815, 6.02, 22.077], [4.567, 3.353, 23.174], [4.347, 8.319, 17.919], [2.855, 2.192, 17.255], [8.223, 9.691, 15.762], [8.252, 5.982, 14.356], [4.477, 5.82, 18.002], [4.894, 10.372, 15.053], [9.997, 3.972, 15.434], [-0.006, 5.66, 14.938], [1.437, 9.793, 16.16], [9.502, 1.302, 16.18], [3.586, 4.746, 14.242], [1.354, 2.013, 12.39], [7.248, 7.244, 12.654], [6.136, 8.656, 16.47], [-0.053, 9.331, 15.211], [5.774, 0.115, 13.211], [2.893, 8.747, 11.849], [7.265, 8.916, 14.07], [9.95, 8.508, 19.712], [6.829, 1.63, 12.11], [1.208, 8.346, 17.796], [4.729, 0.224, 17.632], [6.252, 8.496, 19.618], [6.208, 0.501, 19.952], [1.242, 5.629, 10.61]]}, "run_times": ["melt and quench of 2 cells with the learned potential PET-MAD, 64 runs (169 atoms): 2,068 to 5,326 s each on 4 vCPUs (AMD EPYC, Intel Xeon).", "r²SCAN relaxation, 127 runs (169 atoms): 461 to 5,617 s each on 16 vCPUs (AMD EPYC, Intel Xeon).", "HSE06 single point, 4 runs (169 atoms): 771 to 1,297 s each on 16 vCPUs (AMD EPYC, Intel Xeon)."]}